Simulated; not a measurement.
{"material": "amorphous SiO₂/largely crystalline HfO₂ with an oxide layer of 75% Po and 25% Lu", "family": "dipole layers between amorphous silica and largely crystalline hafnia", "design": {"dopant": "Lu", "codopant": "Po", "share": 75}, "added_cations_1e14_per_cm2": {"Lu": 1.81, "Po": 5.44}, "method": "Learned potentials made this structure. NEP89 quenched the two films, and PET-MAD relaxed them, and then, with every mass set to 25 u, melted the middle of the stack at 5000 K, held it at 3200 K for 4.5 ps, cooled it to 1400 K in 9 ps and then to 100 K, and relaxed it. r²SCAN at 500 eV (PAW, Γ point, dipole correction) then relaxed it for up to 12 steps, towards 0.12 eV/Å. Atoms tagged 0 stayed where the potentials put them, and those tagged 2 moved as one body. The undoped stacks' and crystalline oxides' values were calculated beforehand in the DFT code, with the same PAW files. A threshold shift is the vacuum step of a blank, which is the same stack with a layer of HfO₂, less this stack's.", "check_against_measurements": "This method missed its check: for six elements, differences between mean shifts were 0.32 V off, where 0.25 was allowed and predicting no change gives 0.44. That supports a large change's direction, and not its size. The other quantities are unchecked. No measured shift was compared for Lu. No measured shift was compared for Po.", "limits": "There is no silicon channel, gate metal or fixed charge, and the layer was put at the interface by hand. The potentials have no explicit long-range electrostatics. PET-MAD's energies favour large dipoles more than r²SCAN's do, so it probably exaggerates differences between layers. The slab's free faces can set its gap. The melt's height is fixed by an assumed volume for each oxide, which the added thickness mostly repeats.", "note": "This is one small glass. Its step scatters from glass to glass by 0.6 to 1.2 V, depending on the layer, so only the mean of many is a prediction. A state's shares are as the DFT code divides it among the atoms, and another division would give other shares.", "zero_of_the_shifts": "The blank only adds HfO₂ to HfO₂, which should shift nothing, yet its vacuum step lies 0.26 ± 0.05 V from that of the stack with no layer, for an unknown cause. So the zero of these shifts is unsure by about that much, and those from the blank were mostly more negative than the measured ones.", "threshold_shift_of_all_cells_V": {"mean": -0.796, "standard_error": 0.071, "cells": 125, "mean_from_the_stack_with_no_layer": -0.527}, "r2SCAN": {"vacuum_step_hafnia_less_silica_eV": -1.15, "slab_gap_eV": 3.487, "highest_filled_state_shares": {"Si": 0.0, "O": 0.95, "Hf": 0.05, "Po": 0.0, "Lu": 0.0}, "lowest_empty_state_shares": {"Si": 0.02, "O": 0.47, "Hf": 0.03, "Po": 0.48, "Lu": 0.01}, "threshold_shift_V": -0.091, "largest_force_left_eV_per_angstrom": 2.401, "dopants": {"Lu": {"effective_coordination_number": 5.4, "oxygen_bond_angstrom": 2.225, "share_of_its_oxygens_on_Si": 0.42, "share_of_its_oxygens_on_Hf": 0.42}, "Po": {"effective_coordination_number": 3.98, "oxygen_bond_angstrom": 2.095, "share_of_its_oxygens_on_Si": 0.48, "share_of_its_oxygens_on_Hf": 0.39}}, "Si_O_Si_bridges": 38, "oxygens_on_one_Si": 20, "O_O_bonds": 0}, "structure_from_the_learned_potentials": {"cell_angstrom": [10.5, 10.5, 29.0], "elements": "Si Si O O O O Si Si O Si Si Si O O Si O O O O O Si Si Si O Si Si O O Si Si O Si O O O O O Si Si O O O O O O O O O O O Si O Si O O O Si O O O Si O O O O O O O O Si Si O O O O O Hf Hf Hf O O O Hf O O O O O Hf O Hf O Hf O O O O Hf O O Hf O Hf Hf Hf O O Hf Hf O Hf O O O O O Hf O O O O O Hf Hf Hf O Hf O Hf O O O O O O Hf O O O O O Hf O Hf O Po O Lu O Po Po O O Po O O Po O O O O Po O Lu O O O", "tags": "11101110100010000010101010011111000100001110011001001010010111100110010111211111121212222121212112221222111211222212111221212112221111222222112111111111111111111111111", "positions_angstrom": [[5.68, 8.419, 16.104], [8.168, 1.052, 8.998], [2.04, 5.742, 9.402], [2.651, 1.291, 7.003], [9.949, 3.319, 17.511], [8.861, 0.011, 12.638], [4.164, 1.757, 13.495], [8.625, 1.405, 5.894], [8.988, 4.518, 11.185], [2.862, 2.906, 6.934], [1.826, 6.92, 8.286], [10.411, 3.842, 5.844], [3.952, 4.74, 10.81], [6.499, 3.457, 7.167], [7.624, 4.631, 7.211], [4.256, 3.054, 6.012], [7.015, 5.874, 6.387], [8.949, 10.359, 5.471], [7.996, 6.79, 12.202], [7.37, 8.236, 5.345], [9.92, 0.236, 11.47], [3.783, 0.12, 7.04], [2.771, 4.336, 9.788], [3.461, 9.398, 6.009], [6.875, 7.663, 11.426], [7.291, 8.768, 8.552], [8.755, 1.414, 7.537], [8.924, 8.07, 18.058], [1.857, 1.976, 11.407], [7.776, 4.071, 10.16], [0.347, 1.545, 11.815], [5.224, 5.181, 11.715], [2.096, 7.242, 5.14], [6.136, 8.044, 7.661], [7.091, 1.838, 5.407], [5.461, 6.808, 11.413], [9.135, 4.276, 6.756], [0.604, 6.722, 5.628], [6.324, 7.329, 6.198], [3.176, 3.6, 8.392], [6.363, 8.98, 12.212], [0.396, 9.473, 11.387], [6.464, 4.4, 11.034], [7.843, 4.937, 8.775], [9.776, 2.42, 5.262], [7.429, 8.005, 9.952], [1.434, 8.211, 9.166], [1.421, 3.504, 6.427], [3.222, 7.095, 7.463], [7.72, 2.453, 9.777], [3.409, 7.758, 5.985], [8.639, 8.682, 7.592], [9.391, 5.978, 11.875], [4.869, 7.239, 5.476], [5.036, 0.635, 10.418], [10.0, 7.893, 5.362], [8.78, 8.806, 5.944], [3.438, 9.0, 10.918], [7.026, 10.352, 8.799], [10.182, 6.8, 10.729], [0.923, 3.612, 16.875], [4.59, 0.219, 13.024], [1.766, 3.406, 10.647], [5.224, 0.85, 6.816], [3.758, 9.966, 8.502], [7.341, 8.424, 16.059], [2.45, 0.901, 10.362], [0.204, 5.249, 5.007], [0.657, 6.54, 7.245], [3.671, 10.361, 10.067], [5.748, 2.313, 6.295], [9.272, 0.432, 9.991], [0.967, 2.457, 20.351], [0.988, 9.449, 20.348], [7.914, 2.459, 23.988], [2.83, 6.658, 13.984], [0.752, 6.34, 15.008], [5.523, 4.173, 19.543], [5.168, 7.489, 19.823], [6.305, 5.89, 20.415], [2.707, 2.088, 12.807], [2.664, 5.964, 23.981], [10.061, 7.856, 19.767], [10.355, 2.462, 23.93], [5.987, 9.455, 20.193], [7.916, 5.958, 23.983], [2.657, 9.463, 23.985], [10.309, 7.715, 21.974], [9.06, 7.711, 23.56], [0.993, 4.383, 15.453], [6.473, 9.459, 22.46], [8.383, 0.343, 16.935], [9.061, 0.708, 23.562], [1.052, 5.974, 20.28], [7.586, 4.206, 22.171], [1.934, 2.362, 16.808], [8.869, 9.653, 19.844], [3.807, 0.71, 23.561], [5.059, 0.709, 21.976], [7.588, 0.707, 22.174], [3.632, 1.483, 17.032], [5.06, 7.708, 21.974], [3.807, 7.712, 23.558], [3.81, 4.211, 23.562], [10.15, 0.76, 19.899], [5.235, 6.789, 16.265], [9.23, 5.839, 19.234], [1.224, 5.964, 22.454], [7.387, 9.524, 18.171], [5.432, 9.553, 17.253], [6.474, 5.958, 22.459], [7.587, 7.71, 22.172], [5.059, 4.21, 21.977], [10.311, 0.71, 21.975], [3.472, 0.41, 18.902], [10.356, 5.963, 23.928], [2.307, 6.302, 18.576], [5.045, 8.807, 14.731], [4.541, 2.656, 18.377], [2.337, 7.714, 22.166], [2.338, 0.714, 22.169], [4.122, 5.622, 19.124], [6.472, 2.456, 22.461], [8.064, 2.329, 17.701], [1.221, 9.464, 22.455], [6.095, 2.501, 20.483], [5.202, 0.842, 19.818], [10.351, 9.464, 23.93], [1.224, 2.462, 22.457], [2.662, 2.463, 23.986], [0.082, 8.874, 15.082], [3.368, 8.06, 19.125], [8.996, 2.425, 19.593], [7.101, 0.925, 14.244], [5.098, 9.459, 23.928], [9.06, 4.208, 23.558], [5.104, 2.459, 23.934], [5.106, 5.963, 23.934], [7.909, 9.46, 23.993], [2.338, 4.212, 22.171], [7.013, 4.022, 18.276], [10.415, 4.053, 19.691], [10.31, 4.208, 21.972], [2.017, 9.568, 18.462], [5.385, 2.521, 12.752], [8.424, 2.491, 14.131], [10.308, 5.954, 13.225], [8.582, 9.887, 14.99], [6.538, 7.549, 18.431], [8.129, 6.278, 17.47], [1.409, 10.375, 14.791], [0.941, 7.822, 18.308], [2.62, 10.095, 16.515], [1.436, 7.83, 11.169], [5.063, 5.169, 13.317], [6.742, 0.973, 18.594], [3.986, 5.545, 15.208], [2.385, 6.387, 16.513], [4.073, 1.866, 15.1], [2.27, 9.228, 13.425], [1.407, 4.466, 18.223], [6.367, 0.699, 12.022], [9.771, 6.34, 16.188], [4.208, 8.474, 12.958], [0.551, 0.376, 18.233], [7.734, 3.167, 15.86], [9.827, 1.32, 14.908]]}, "structure_after_r2SCAN": {"cell_angstrom": [10.5, 10.5, 29.0], "elements": "Si Si O O O O Si Si O Si Si Si O O Si O O O O O Si Si Si O Si Si O O Si Si O Si O O O O O Si Si O O O O O O O O O O O Si O Si O O O Si O O O Si O O O O O O O O Si Si O O O O O Hf Hf Hf O O O Hf O O O O O Hf O Hf O Hf O O O O Hf O O Hf O Hf Hf Hf O O Hf Hf O Hf O O O O O Hf O O O O O Hf Hf Hf O Hf O Hf O O O O O O Hf O O O O O Hf O Hf O Po O Lu O Po Po O O Po O O Po O O O O Po O Lu O O O", "tags": "11101110100010000010101010011111000100001110011001001010010111100110010111211111121212222121212112221222111211222212111221212112221111222222112111111111111111111111111", "positions_angstrom": [[5.018, 7.911, 16.247], [8.185, 1.032, 8.974], [2.002, 5.724, 9.4], [2.651, 1.291, 7.003], [9.323, 2.872, 17.544], [8.532, 0.679, 12.131], [4.073, 1.436, 13.67], [8.625, 1.405, 5.894], [8.897, 4.332, 11.145], [2.862, 2.906, 6.934], [1.826, 6.92, 8.286], [10.411, 3.842, 5.844], [3.817, 4.529, 10.838], [6.499, 3.457, 7.167], [7.624, 4.631, 7.211], [4.256, 3.054, 6.012], [7.015, 5.874, 6.387], [8.949, 10.359, 5.471], [7.835, 6.563, 12.113], [7.37, 8.236, 5.345], [9.836, 0.364, 11.338], [3.783, 0.12, 7.04], [2.655, 4.274, 9.77], [3.461, 9.398, 6.009], [6.742, 7.439, 11.316], [7.291, 8.768, 8.552], [8.755, 1.414, 7.537], [8.53, 7.732, 17.848], [1.902, 1.884, 11.415], [7.679, 3.963, 10.118], [0.446, 1.4, 11.939], [5.134, 5.064, 11.602], [2.096, 7.242, 5.14], [6.136, 8.044, 7.661], [7.091, 1.838, 5.407], [5.424, 6.559, 10.952], [9.135, 4.276, 6.756], [0.604, 6.722, 5.628], [6.324, 7.329, 6.198], [3.176, 3.6, 8.392], [6.099, 8.555, 12.302], [-0.129, 9.412, 11.506], [6.342, 4.153, 11.02], [7.843, 4.937, 8.775], [9.776, 2.42, 5.262], [7.435, 8.086, 9.996], [1.319, 8.237, 9.082], [1.421, 3.504, 6.427], [3.222, 7.095, 7.463], [7.654, 2.385, 9.706], [3.409, 7.758, 5.985], [8.639, 8.682, 7.592], [9.255, 5.794, 11.797], [4.869, 7.239, 5.476], [4.968, 0.506, 10.518], [10.0, 7.893, 5.362], [8.78, 8.806, 5.944], [3.384, 8.815, 10.903], [7.026, 10.352, 8.799], [10.039, 6.66, 10.691], [0.271, 3.181, 16.863], [4.296, -0.134, 13.195], [1.669, 3.263, 10.572], [5.224, 0.85, 6.816], [3.758, 9.966, 8.502], [6.64, 8.169, 16.214], [2.404, 0.738, 10.4], [0.204, 5.249, 5.007], [0.657, 6.54, 7.245], [3.635, 10.201, 10.1], [5.748, 2.313, 6.295], [9.469, 0.507, 9.772], [0.395, 1.914, 20.246], [0.432, 8.905, 20.253], [7.341, 1.927, 23.906], [2.436, 6.297, 13.902], [0.27, 6.011, 14.988], [4.958, 3.694, 19.531], [4.634, 6.996, 19.726], [5.706, 5.38, 20.371], [2.854, 2.065, 12.745], [2.091, 5.432, 23.9], [9.571, 7.34, 19.672], [9.782, 1.93, 23.849], [5.482, 8.977, 20.134], [7.343, 5.426, 23.902], [2.084, 8.931, 23.904], [9.736, 7.182, 21.893], [8.487, 7.179, 23.479], [0.195, 4.043, 15.508], [5.9, 8.927, 22.379], [8.086, -0.156, 17.456], [8.488, 0.176, 23.481], [0.513, 5.475, 20.208], [7.013, 3.674, 22.09], [1.276, 1.937, 16.622], [8.288, 9.041, 19.945], [3.234, 0.178, 23.479], [4.486, 0.177, 21.895], [7.016, 0.174, 22.093], [3.006, 1.191, 17.065], [4.487, 7.176, 21.892], [3.234, 7.18, 23.476], [3.237, 3.679, 23.481], [9.565, 0.184, 19.793], [4.857, 6.218, 16.199], [8.755, 5.393, 19.055], [0.651, 5.432, 22.373], [6.792, 8.965, 18.386], [4.618, 8.546, 17.686], [5.901, 5.426, 22.378], [7.014, 7.178, 22.091], [4.486, 3.677, 21.896], [9.738, 0.178, 21.894], [2.845, 0.072, 18.916], [9.783, 5.431, 23.846], [1.787, 5.786, 18.536], [4.26, 8.419, 14.96], [3.825, 2.402, 18.345], [1.764, 7.182, 22.085], [1.766, 0.181, 22.088], [3.631, 5.197, 19.012], [5.9, 1.924, 22.379], [7.372, 1.835, 17.826], [0.648, 8.931, 22.374], [5.564, 1.95, 20.363], [4.583, 0.318, 19.794], [9.778, 8.931, 23.849], [0.651, 1.93, 22.376], [2.089, 1.931, 23.905], [0.075, 8.295, 15.214], [2.732, 7.533, 19.296], [8.416, 1.879, 19.62], [7.27, -0.114, 14.286], [4.525, 8.927, 23.847], [8.488, 3.675, 23.477], [4.531, 1.927, 23.853], [4.533, 5.431, 23.852], [7.336, 8.927, 23.912], [1.765, 3.68, 22.09], [6.451, 3.605, 18.251], [9.847, 3.52, 19.673], [9.737, 3.676, 21.891], [1.572, 9.044, 18.418], [5.503, 2.055, 13.226], [8.264, 1.666, 14.305], [10.118, 5.709, 13.151], [8.591, 9.114, 15.791], [6.318, 6.921, 18.594], [7.662, 5.846, 17.372], [1.237, 9.893, 14.711], [0.47, 7.298, 18.16], [2.264, 9.689, 16.524], [1.128, 7.921, 11.119], [4.885, 5.367, 13.183], [5.861, 0.433, 18.278], [3.565, 5.154, 15.043], [1.991, 5.806, 16.423], [3.702, 1.535, 15.23], [1.955, 8.789, 13.189], [0.849, 3.966, 18.198], [6.16, 0.232, 12.184], [9.023, 6.259, 15.787], [3.975, 8.074, 12.989], [0.116, -0.168, 18.189], [7.239, 2.261, 15.891], [9.7, 0.412, 14.995]]}, "run_times": ["melt and quench of 2 cells with the learned potential PET-MAD, 64 runs (167 atoms): 2,198 to 5,566 s each on 4 vCPUs (AMD EPYC, Intel Xeon).", "r²SCAN relaxation, 126 runs (167 atoms): 464 to 2,508 s each on 16 vCPUs (AMD EPYC, Intel Xeon).", "HSE06 single point, 4 runs (167 atoms): 649 to 1,400 s each on 16 vCPUs (AMD EPYC, Intel Xeon)."]}